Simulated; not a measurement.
{"material": "amorphous Hf₂Pr₂O₇ on GaN", "family": "amorphous insulators on GaN and silicon carbide", "design": {"channel": "GaN", "host": "Pr", "guest": "Hf", "share": 0.5, "nitrogen": 0}, "what": "one periodic stack of amorphous Hf₂Pr₂O₇ and GaN(0001), with two interfaces", "formula": "Ga120Hf18Pr18H18N120O72", "method": "Quenched from the melt with the learned potential PET-MAD, and partly relaxed in r²SCAN (our DFT code) with the channel's inner planes held. The barriers use this stack's line-up, HSE06 edges for the channel, and dielectric-dependent PBE0 edges for the vibrating glass. The channel is two mirrored halves, whose backs are capped with hydrogen and face each other across a gap.", "check_against_measurements": {"summary": "Barriers for holes were compared with 18 photoemission values from three groups, mostly of simple oxides on GaN. A change of insulator within one group's values was 0.63 eV off, against 1.03 eV for predicting no change, but among the metal oxides alone it was hardly better than predicting no change. Barriers for electrons failed the same check (1.6 eV off, no better than no change), and oxynitrides, the interface's own dipole and the other properties are unchecked.", "properties": {"barrier for holes": {"bar": "missed, with an error in a change of 0.63 eV, where 0.5 was allowed and predicting no change gives 1.03", "least_change_taken_as_resolved": "0.65 eV"}}, "failed": {"barrier for electrons": "an error in a change of 1.63 eV, against a bar of 0.50 and 1.60 for predicting no change"}}, "known_limit": "Against 12 measured cases on GaN and SiC, ten of this method's conduction edges were within about 0.8 eV, as often high as low. MgO's was about 3 eV too low, and that of an oxide of Al and Ti 1.5 eV too high. So a change in the barrier for electrons between insulators was no better than predicting none. Where our DFT code holds a lanthanide's 4f shell in the core, it uses pslibrary's PAW files with an added f projector. That projector was set by agreement with VASP, so a repeat in VASP isn't wholly independent.", "caveats": ["The learned potential treated Pr as La. DFT has Pr with its 4f shell in the core, so the edges leave out any 4f levels.", "By our own rule, a cell is partly crystallised if its cations' strongest Bragg peak is over half a perfect crystal's. Glassy ones have 0.15 to 0.4 of it, and some lie between.", "The hybrid's gaps of these glasses can miss those of real films by about 2 eV either way. Silica's is 9.9 eV against a measured 8.9 (Afanas'ev and Stesmans, 2000), and MgO's barriers on GaN are 2.3 eV for holes and 0.1 for electrons, against a measured 1.2 and 2.8 (Supardan and colleagues, 2019)."], "against_photoemission": "This very pair wasn't compared. In the check's HfO₂ on GaN, the barrier for holes is 0.31 eV above the median of 2 series of measurements (whose values span 1.3 eV). This design may miss by another amount.", "quench_ps": 13.8, "partly_crystallised": false, "strongest_bragg_peak_of_the_cations": 0.302, "barriers_ev": {"electrons": 1.184, "holes": 1.132}, "r2scan_gap_at_one_k_point_ev": 2.396, "largest_force_left_ev_angstrom": 0.153, "structure_from_learned_potential": {"lattice_angstrom": [[9.567, 5.524, 0.0], [-9.567, 5.524, 0.0], [0.0, 0.0, 46.012]], "sites_fractional": [["Ga", 0.0044, 0.4984, 0.61], ["Ga", 0.1647, 0.8307, 0.6109], ["Ga", 0.9978, 0.9998, 0.6096], ["Ga", 0.1682, 0.3315, 0.6113], ["Ga", 0.3416, 0.6693, 0.6113], ["Ga", 0.3309, 0.1619, 0.6078], ["Ga", 0.5014, 0.4998, 0.6106], ["Ga", 0.6717, 0.8316, 0.6102], ["Ga", 0.505, 0.0005, 0.6098], ["Ga", 0.6668, 0.3315, 0.6], ["Ga", 0.8235, 0.6502, 0.6093], ["Ga", 0.8367, 0.1677, 0.6108], ["N", 0.1717, 0.667, 0.5971], ["N", 0.3336, 0.9958, 0.5958], ["N", 0.1653, 0.1649, 0.5954], ["N", 0.3337, 0.4984, 0.5968], ["N", 0.5051, 0.8339, 0.5962], ["N", 0.4995, 0.333, 0.5952], ["N", 0.665, 0.6619, 0.5951], ["N", 0.8321, 0.0004, 0.5957], ["N", 0.671, 0.1663, 0.5949], ["N", 0.8378, 0.4949, 0.5938], ["N", 0.9936, 0.8269, 0.5973], ["N", 0.004, 0.3326, 0.596], ["Ga", 0.1681, 0.6671, 0.5541], ["Ga", 0.3331, 0.9987, 0.5535], ["Ga", 0.1656, 0.1668, 0.5532], ["Ga", 0.3327, 0.4998, 0.554], ["Ga", 0.5005, 0.8327, 0.5537], ["Ga", 0.4978, 0.3339, 0.5521], ["Ga", 0.6663, 0.6662, 0.5532], ["Ga", 0.8329, 0.9998, 0.5535], ["Ga", 0.6675, 0.1641, 0.5522], ["Ga", 0.8364, 0.5018, 0.5517], ["Ga", 0.9995, 0.8329, 0.5541], ["Ga", 0.0008, 0.3332, 0.5538], ["N", 0.0, 0.5, 0.5394], ["N", 0.1667, 0.8333, 0.5394], ["N", 0.0, 0.0, 0.5394], ["N", 0.1667, 0.3333, 0.5394], ["N", 0.3333, 0.6667, 0.5394], ["N", 0.3333, 0.1667, 0.5394], ["N", 0.5, 0.5, 0.5394], ["N", 0.6667, 0.8333, 0.5394], ["N", 0.5, 0.0, 0.5394], ["N", 0.6667, 0.3333, 0.5394], ["N", 0.8333, 0.6667, 0.5394], ["N", 0.8333, 0.1667, 0.5394], ["Ga", 0.0, 0.5, 0.4969], ["Ga", 0.1667, 0.8333, 0.4969], ["Ga", 0.0, 0.0, 0.4969], ["Ga", 0.1667, 0.3333, 0.4969], ["Ga", 0.3333, 0.6667, 0.4969], ["Ga", 0.3333, 0.1667, 0.4969], ["Ga", 0.5, 0.5, 0.4969], ["Ga", 0.6667, 0.8333, 0.4969], ["Ga", 0.5, 0.0, 0.4969], ["Ga", 0.6667, 0.3333, 0.4969], ["Ga", 0.8333, 0.6667, 0.4969], ["Ga", 0.8333, 0.1667, 0.4969], ["N", 0.1667, 0.6667, 0.483], ["N", 0.3333, 1.0, 0.483], ["N", 0.1667, 0.1667, 0.483], ["N", 0.3333, 0.5, 0.483], ["N", 0.5, 0.8333, 0.483], ["N", 0.5, 0.3333, 0.483], ["N", 0.6667, 0.6667, 0.483], ["N", 0.8333, 1.0, 0.483], ["N", 0.6667, 0.1667, 0.483], ["N", 0.8333, 0.5, 0.483], ["N", 0.0, 0.8333, 0.483], ["N", 1.0, 0.3333, 0.483], ["Ga", 0.1667, 0.6667, 0.4405], ["Ga", 0.3333, 1.0, 0.4405], ["Ga", 0.1667, 0.1667, 0.4405], ["Ga", 0.3333, 0.5, 0.4405], ["Ga", 0.5, 0.8333, 0.4405], ["Ga", 0.5, 0.3333, 0.4405], ["Ga", 0.6667, 0.6667, 0.4405], ["Ga", 0.8333, 1.0, 0.4405], ["Ga", 0.6667, 0.1667, 0.4405], ["Ga", 0.8333, 0.5, 0.4405], ["Ga", 0.0, 0.8333, 0.4405], ["Ga", 1.0, 0.3333, 0.4405], ["N", 0.0, 0.5, 0.4265], ["N", 0.1667, 0.8333, 0.4265], ["N", 0.0, 0.0, 0.4265], ["N", 0.1667, 0.3333, 0.4265], ["N", 0.3333, 0.6667, 0.4265], ["N", 0.3333, 0.1667, 0.4265], ["N", 0.5, 0.5, 0.4265], ["N", 0.6667, 0.8333, 0.4265], ["N", 0.5, 0.0, 0.4265], ["N", 0.6667, 0.3333, 0.4265], ["N", 0.8333, 0.6667, 0.4265], ["N", 0.8333, 0.1667, 0.4265], ["Ga", 0.0, 0.5, 0.384], ["Ga", 0.1667, 0.8333, 0.384], ["Ga", 0.0, 0.0, 0.384], ["Ga", 0.1667, 0.3333, 0.384], ["Ga", 0.3333, 0.6667, 0.384], ["Ga", 0.3333, 0.1667, 0.384], ["Ga", 0.5, 0.5, 0.384], ["Ga", 0.6667, 0.8333, 0.384], ["Ga", 0.5, 0.0, 0.384], ["Ga", 0.6667, 0.3333, 0.384], ["Ga", 0.8333, 0.6667, 0.384], ["Ga", 0.8333, 0.1667, 0.384], ["N", 0.1667, 0.6667, 0.3701], ["N", 0.3333, 1.0, 0.3701], ["N", 0.1667, 0.1667, 0.3701], ["N", 0.3333, 0.5, 0.3701], ["N", 0.5, 0.8333, 0.3701], ["N", 0.5, 0.3333, 0.3701], ["N", 0.6667, 0.6667, 0.3701], ["N", 0.8333, 1.0, 0.3701], ["N", 0.6667, 0.1667, 0.3701], ["N", 0.8333, 0.5, 0.3701], ["N", 0.0, 0.8333, 0.3701], ["N", 1.0, 0.3333, 0.3701], ["H", 0.3333, 1.0, 0.3479], ["H", 0.1667, 0.1667, 0.3479], ["H", 0.3333, 0.5, 0.3479], ["H", 0.5, 0.8333, 0.3479], ["H", 0.6667, 0.6667, 0.3479], ["H", 0.6667, 0.1667, 0.3479], ["H", 0.8333, 0.5, 0.3479], ["H", 0.0, 0.8333, 0.3479], ["H", 1.0, 0.3333, 0.3479], ["Ga", 0.9971, 0.4978, 0.0093], ["Ga", 0.1605, 0.8331, 0.0012], ["Ga", 0.9978, 0.0013, 0.997], ["Ga", 0.1619, 0.3308, 0.0009], ["Ga", 0.3262, 0.6625, 0.9965], ["Ga", 0.339, 0.1639, 0.0037], ["Ga", 0.494, 0.4972, 0.0006], ["Ga", 0.6688, 0.8302, 0.9965], ["Ga", 0.4931, 0.9888, 0.9994], ["Ga", 0.663, 0.3276, 0.0002], ["Ga", 0.8251, 0.6601, 0.0018], ["Ga", 0.828, 0.1658, 0.9984], ["N", 0.1642, 0.6664, 0.0144], ["N", 0.3307, 0.9922, 0.0153], ["N", 0.1671, 0.1641, 0.0133], ["N", 0.3278, 0.5, 0.0133], ["N", 0.497, 0.8246, 0.0117], ["N", 0.5026, 0.3355, 0.0155], ["N", 0.661, 0.6639, 0.0143], ["N", 0.8329, 0.0012, 0.0128], ["N", 0.6581, 0.1592, 0.0134], ["N", 0.8282, 0.4937, 0.0152], ["N", 0.9921, 0.8316, 0.0134], ["N", 0.9949, 0.3295, 0.0152], ["Ga", 0.1694, 0.6689, 0.0573], ["Ga", 0.3339, 0.9989, 0.0572], ["Ga", 0.1658, 0.1654, 0.0561], ["Ga", 0.333, 0.5008, 0.0559], ["Ga", 0.5004, 0.8318, 0.0551], ["Ga", 0.5009, 0.3345, 0.0572], ["Ga", 0.6653, 0.6672, 0.0563], ["Ga", 0.8333, 0.9996, 0.0552], ["Ga", 0.6655, 0.1652, 0.056], ["Ga", 0.8306, 0.4991, 0.0579], ["Ga", 0.999, 0.8342, 0.0561], ["Ga", 0.999, 0.3303, 0.0577], ["N", 0.0, 0.5, 0.0704], ["N", 0.1667, 0.8333, 0.0704], ["N", 0.0, 0.0, 0.0704], ["N", 0.1667, 0.3333, 0.0704], ["N", 0.3333, 0.6667, 0.0704], ["N", 0.3333, 0.1667, 0.0704], ["N", 0.5, 0.5, 0.0704], ["N", 0.6667, 0.8333, 0.0704], ["N", 0.5, 0.0, 0.0704], ["N", 0.6667, 0.3333, 0.0704], ["N", 0.8333, 0.6667, 0.0704], ["N", 0.8333, 0.1667, 0.0704], ["Ga", 0.0, 0.5, 0.1129], ["Ga", 0.1667, 0.8333, 0.1129], ["Ga", 0.0, 0.0, 0.1129], ["Ga", 0.1667, 0.3333, 0.1129], ["Ga", 0.3333, 0.6667, 0.1129], ["Ga", 0.3333, 0.1667, 0.1129], ["Ga", 0.5, 0.5, 0.1129], ["Ga", 0.6667, 0.8333, 0.1129], ["Ga", 0.5, 0.0, 0.1129], ["Ga", 0.6667, 0.3333, 0.1129], ["Ga", 0.8333, 0.6667, 0.1129], ["Ga", 0.8333, 0.1667, 0.1129], ["N", 0.1667, 0.6667, 0.1268], ["N", 0.3333, 1.0, 0.1268], ["N", 0.1667, 0.1667, 0.1268], ["N", 0.3333, 0.5, 0.1268], ["N", 0.5, 0.8333, 0.1268], ["N", 0.5, 0.3333, 0.1268], ["N", 0.6667, 0.6667, 0.1268], ["N", 0.8333, 1.0, 0.1268], ["N", 0.6667, 0.1667, 0.1268], ["N", 0.8333, 0.5, 0.1268], ["N", 0.0, 0.8333, 0.1268], ["N", 1.0, 0.3333, 0.1268], ["Ga", 0.1667, 0.6667, 0.1693], ["Ga", 0.3333, 1.0, 0.1693], ["Ga", 0.1667, 0.1667, 0.1693], ["Ga", 0.3333, 0.5, 0.1693], ["Ga", 0.5, 0.8333, 0.1693], ["Ga", 0.5, 0.3333, 0.1693], ["Ga", 0.6667, 0.6667, 0.1693], ["Ga", 0.8333, 1.0, 0.1693], ["Ga", 0.6667, 0.1667, 0.1693], ["Ga", 0.8333, 0.5, 0.1693], ["Ga", 0.0, 0.8333, 0.1693], ["Ga", 1.0, 0.3333, 0.1693], ["N", 0.0, 0.5, 0.1832], ["N", 0.1667, 0.8333, 0.1832], ["N", 0.0, 0.0, 0.1832], ["N", 0.1667, 0.3333, 0.1832], ["N", 0.3333, 0.6667, 0.1832], ["N", 0.3333, 0.1667, 0.1832], ["N", 0.5, 0.5, 0.1832], ["N", 0.6667, 0.8333, 0.1832], ["N", 0.5, 0.0, 0.1832], ["N", 0.6667, 0.3333, 0.1832], ["N", 0.8333, 0.6667, 0.1832], ["N", 0.8333, 0.1667, 0.1832], ["Ga", 0.0, 0.5, 0.2258], ["Ga", 0.1667, 0.8333, 0.2258], ["Ga", 0.0, 0.0, 0.2258], ["Ga", 0.1667, 0.3333, 0.2258], ["Ga", 0.3333, 0.6667, 0.2258], ["Ga", 0.3333, 0.1667, 0.2258], ["Ga", 0.5, 0.5, 0.2258], ["Ga", 0.6667, 0.8333, 0.2258], ["Ga", 0.5, 0.0, 0.2258], ["Ga", 0.6667, 0.3333, 0.2258], ["Ga", 0.8333, 0.6667, 0.2258], ["Ga", 0.8333, 0.1667, 0.2258], ["N", 0.1667, 0.6667, 0.2397], ["N", 0.3333, 1.0, 0.2397], ["N", 0.1667, 0.1667, 0.2397], ["N", 0.3333, 0.5, 0.2397], ["N", 0.5, 0.8333, 0.2397], ["N", 0.5, 0.3333, 0.2397], ["N", 0.6667, 0.6667, 0.2397], ["N", 0.8333, 1.0, 0.2397], ["N", 0.6667, 0.1667, 0.2397], ["N", 0.8333, 0.5, 0.2397], ["N", 0.0, 0.8333, 0.2397], ["N", 1.0, 0.3333, 0.2397], ["H", 0.3333, 1.0, 0.2619], ["H", 0.1667, 0.1667, 0.2619], ["H", 0.3333, 0.5, 0.2619], ["H", 0.5, 0.8333, 0.2619], ["H", 0.6667, 0.6667, 0.2619], ["H", 0.6667, 0.1667, 0.2619], ["H", 0.8333, 0.5, 0.2619], ["H", 0.0, 0.8333, 0.2619], ["H", 1.0, 0.3333, 0.2619], ["O", 0.6628, 0.3261, 0.9589], ["Pr", 0.1756, 0.5566, 0.6826], ["O", 0.499, 0.3043, 0.9127], ["O", 0.7878, 0.0627, 0.7649], ["O", 0.9275, 0.4608, 0.8383], ["O", 0.5428, 0.9301, 0.8288], ["O", 0.2775, 0.6621, 0.9573], ["Pr", 0.1032, 0.6244, 0.7773], ["Hf", 0.4529, 0.3228, 0.8121], ["O", 0.5312, 0.0327, 0.6483], ["Pr", 0.1183, 0.6875, 0.8619], ["Pr", 0.106, 0.2554, 0.7953], ["Hf", 0.8987, 0.2317, 0.7374], ["O", 0.8039, 0.6169, 0.9629], ["O", 0.364, 0.4367, 0.796], ["O", 0.2734, 0.4188, 0.9121], ["O", 0.8129, 0.1732, 0.8261], ["O", 0.7378, 0.2689, 0.7274], ["O", 0.9642, 0.3663, 0.7728], ["O", 0.9972, 0.3303, 0.7005], ["O", 0.3207, 0.0213, 0.9164], ["Hf", 0.815, 0.647, 0.7345], ["O", 0.5641, 0.115, 0.8937], ["Pr", 0.4285, 0.6781, 0.8101], ["O", 0.3816, 0.1672, 0.9652], ["O", 0.4845, 0.4794, 0.9608], ["O", 0.9465, 0.7612, 0.8342], ["Pr", 0.0896, 0.4482, 0.929], ["Hf", 0.5342, 0.6754, 0.6749], ["O", 0.4289, 0.5982, 0.8571], ["Hf", 0.9906, 0.1611, 0.6748], ["O", 0.7548, 0.7667, 0.7644], ["O", 0.6829, 0.7822, 0.8215], ["O", 0.0136, 0.0136, 0.9563], ["O", 0.8907, 0.6244, 0.7744], ["O", 0.5296, 0.8108, 0.7113], ["O", 0.2258, 0.1774, 0.8852], ["Hf", 0.2798, 0.4052, 0.8708], ["Pr", 0.672, 0.7105, 0.8732], ["Hf", 0.7069, 0.8806, 0.7353], ["Hf", 0.9522, 0.3114, 0.8587], ["O", 0.374, 0.6785, 0.6518], ["O", 0.8565, 0.1901, 0.6504], ["O", 0.348, 0.7978, 0.8915], ["O", 0.9821, 0.0069, 0.6495], ["O", 0.4209, 0.3502, 0.854], ["O", 0.6348, 0.4668, 0.7434], ["O", 0.1688, 0.1569, 0.695], ["Pr", 0.3635, 0.9978, 0.676], ["O", 0.443, 0.0385, 0.7281], ["O", 0.1339, 0.4842, 0.8734], ["Hf", 0.74, 0.9839, 0.8053], ["O", 0.7058, 0.84, 0.9579], ["O", 0.1553, 0.8365, 0.6508], ["O", 0.8908, 0.5732, 0.7047], ["Hf", 0.2793, 0.8192, 0.9332], ["O", 0.2584, 0.147, 0.8049], ["Hf", 0.3872, 0.8342, 0.739], ["Pr", 0.2393, 0.2139, 0.9367], ["O", 0.4889, 0.4937, 0.651], ["O", 0.6831, 0.8013, 0.6492], ["O", 0.2424, 0.7196, 0.8186], ["O", 0.6848, 0.7014, 0.709], ["Pr", 0.44, 0.5009, 0.7449], ["O", 0.0891, 0.6841, 0.9133], ["O", 0.2735, 0.9744, 0.8553], ["Pr", 0.7914, 0.3779, 0.676], ["O", 0.6537, 0.8999, 0.888], ["O", 0.3671, 0.494, 0.6985], ["O", 0.5173, 0.1993, 0.8374], ["O", 0.1711, 0.3218, 0.6523], ["O", 0.2566, 0.7682, 0.7063], ["Pr", 0.9517, 0.7932, 0.9319], ["O", 0.9728, 0.8448, 0.7221], ["O", 1.0, 0.4966, 0.6498], ["O", 0.5575, 0.8528, 0.7696], ["Hf", 0.8015, 0.7002, 0.8038], ["O", 0.7968, 0.588, 0.6473], ["Pr", 0.7641, 0.3445, 0.802], ["O", 0.9331, 0.0126, 0.8097], ["Hf", 0.5419, 0.2515, 0.7353], ["O", 0.0998, 0.2634, 0.8468], ["O", 0.2492, 0.8595, 0.7663], ["Hf", 0.5115, 0.1453, 0.9373], ["O", 0.8467, 0.0464, 0.71], ["Hf", 0.5175, 0.9403, 0.8727], ["Pr", 0.154, 0.0537, 0.7397], ["O", 0.4727, 0.9673, 0.9578], ["O", 0.7331, 0.6057, 0.9067], ["Hf", 0.6327, 0.4765, 0.9393], ["O", 0.3346, 0.1722, 0.647], ["O", 0.8258, 0.1905, 0.9597], ["O", 0.1379, 0.326, 0.9618], ["O", 0.5355, 0.2291, 0.7816], ["Hf", 0.3477, 0.3126, 0.6757], ["Pr", 0.815, 0.0285, 0.9291], ["Pr", 0.3659, 0.9921, 0.8079], ["O", 0.2995, 0.6292, 0.7584], ["Hf", 0.4062, 0.1697, 0.8761], ["O", 0.6598, 0.5029, 0.8126], ["Pr", 0.06, 0.0058, 0.8525], ["Pr", 0.9396, 0.7896, 0.6713], ["O", 0.1516, 0.838, 0.9617], ["O", 0.5081, 0.2806, 0.6923], ["O", 0.9121, 0.2543, 0.8988], ["O", 0.3644, 0.2681, 0.742], ["O", 0.0681, 0.2002, 0.7494], ["O", 0.9092, 0.9004, 0.8907]]}, "structure_after_r2scan": {"lattice_angstrom": [[9.567, 5.524, 0.0], [-9.567, 5.524, 0.0], [0.0, 0.0, 46.012]], "sites_fractional": [["Ga", 0.0082, 0.5009, 0.6102], ["Ga", 0.1692, 0.8343, 0.6111], ["Ga", 0.9998, 0.0015, 0.6099], ["Ga", 0.1715, 0.3336, 0.6121], ["Ga", 0.3441, 0.6709, 0.6111], ["Ga", 0.334, 0.1649, 0.6093], ["Ga", 0.5038, 0.5014, 0.6116], ["Ga", 0.6742, 0.8331, 0.6102], ["Ga", 0.5076, 0.0014, 0.6099], ["Ga", 0.6685, 0.3327, 0.6008], ["Ga", 0.8266, 0.6521, 0.6101], ["Ga", 0.8395, 0.17, 0.6113], ["N", 0.175, 0.6701, 0.597], ["N", 0.3371, 0.9998, 0.596], ["N", 0.1682, 0.1667, 0.5961], ["N", 0.3366, 0.4999, 0.597], ["N", 0.5076, 0.8349, 0.5961], ["N", 0.5016, 0.3348, 0.5956], ["N", 0.6676, 0.6627, 0.5955], ["N", 0.8347, 0.0025, 0.5959], ["N", 0.6736, 0.168, 0.595], ["N", 0.84, 0.4962, 0.5942], ["N", 0.9966, 0.829, 0.5976], ["N", 0.0072, 0.3345, 0.5962], ["Ga", 0.1686, 0.6676, 0.5542], ["Ga", 0.3335, 0.9995, 0.5538], ["Ga", 0.1661, 0.1671, 0.5538], ["Ga", 0.333, 0.4998, 0.5544], ["Ga", 0.5008, 0.8329, 0.5538], ["Ga", 0.4979, 0.3341, 0.5526], ["Ga", 0.6664, 0.6661, 0.5536], ["Ga", 0.8332, 0.0003, 0.5538], ["Ga", 0.6679, 0.1646, 0.5525], ["Ga", 0.8365, 0.5019, 0.5521], ["Ga", 0.9996, 0.833, 0.5544], ["Ga", 0.0014, 0.3334, 0.5541], ["N", 0.0, 0.5, 0.5394], ["N", 0.1667, 0.8333, 0.5394], ["N", 0.0, 0.0, 0.5394], ["N", 0.1667, 0.3333, 0.5394], ["N", 0.3333, 0.6667, 0.5394], ["N", 0.3333, 0.1667, 0.5394], ["N", 0.5, 0.5, 0.5394], ["N", 0.6667, 0.8333, 0.5394], ["N", 0.5, 0.0, 0.5394], ["N", 0.6667, 0.3333, 0.5394], ["N", 0.8333, 0.6667, 0.5394], ["N", 0.8333, 0.1667, 0.5394], ["Ga", 0.0, 0.5, 0.4969], ["Ga", 0.1667, 0.8333, 0.4969], ["Ga", 0.0, 0.0, 0.4969], ["Ga", 0.1667, 0.3333, 0.4969], ["Ga", 0.3333, 0.6667, 0.4969], ["Ga", 0.3333, 0.1667, 0.4969], ["Ga", 0.5, 0.5, 0.4969], ["Ga", 0.6667, 0.8333, 0.4969], ["Ga", 0.5, 0.0, 0.4969], ["Ga", 0.6667, 0.3333, 0.4969], ["Ga", 0.8333, 0.6667, 0.4969], ["Ga", 0.8333, 0.1667, 0.4969], ["N", 0.1667, 0.6667, 0.483], ["N", 0.3333, 1.0, 0.483], ["N", 0.1667, 0.1667, 0.483], ["N", 0.3333, 0.5, 0.483], ["N", 0.5, 0.8333, 0.483], ["N", 0.5, 0.3333, 0.483], ["N", 0.6667, 0.6667, 0.483], ["N", 0.8333, 1.0, 0.483], ["N", 0.6667, 0.1667, 0.483], ["N", 0.8333, 0.5, 0.483], ["N", 0.0, 0.8333, 0.483], ["N", 1.0, 0.3333, 0.483], ["Ga", 0.1667, 0.6667, 0.4405], ["Ga", 0.3333, 1.0, 0.4405], ["Ga", 0.1667, 0.1667, 0.4405], ["Ga", 0.3333, 0.5, 0.4405], ["Ga", 0.5, 0.8333, 0.4405], ["Ga", 0.5, 0.3333, 0.4405], ["Ga", 0.6667, 0.6667, 0.4405], ["Ga", 0.8333, 1.0, 0.4405], ["Ga", 0.6667, 0.1667, 0.4405], ["Ga", 0.8333, 0.5, 0.4405], ["Ga", 0.0, 0.8333, 0.4405], ["Ga", 1.0, 0.3333, 0.4405], ["N", 0.0, 0.5, 0.4265], ["N", 0.1667, 0.8333, 0.4265], ["N", 0.0, 0.0, 0.4265], ["N", 0.1667, 0.3333, 0.4265], ["N", 0.3333, 0.6667, 0.4265], ["N", 0.3333, 0.1667, 0.4265], ["N", 0.5, 0.5, 0.4265], ["N", 0.6667, 0.8333, 0.4265], ["N", 0.5, 0.0, 0.4265], ["N", 0.6667, 0.3333, 0.4265], ["N", 0.8333, 0.6667, 0.4265], ["N", 0.8333, 0.1667, 0.4265], ["Ga", 0.0, 0.5, 0.384], ["Ga", 0.1667, 0.8333, 0.384], ["Ga", 0.0, 0.0, 0.384], ["Ga", 0.1667, 0.3333, 0.384], ["Ga", 0.3333, 0.6667, 0.384], ["Ga", 0.3333, 0.1667, 0.384], ["Ga", 0.5, 0.5, 0.384], ["Ga", 0.6667, 0.8333, 0.384], ["Ga", 0.5, 0.0, 0.384], ["Ga", 0.6667, 0.3333, 0.384], ["Ga", 0.8333, 0.6667, 0.384], ["Ga", 0.8333, 0.1667, 0.384], ["N", 0.1667, 0.6667, 0.3701], ["N", 0.3333, 1.0, 0.3701], ["N", 0.1667, 0.1667, 0.3701], ["N", 0.3333, 0.5, 0.3701], ["N", 0.5, 0.8333, 0.3701], ["N", 0.5, 0.3333, 0.3701], ["N", 0.6667, 0.6667, 0.3701], ["N", 0.8333, 1.0, 0.3701], ["N", 0.6667, 0.1667, 0.3701], ["N", 0.8333, 0.5, 0.3701], ["N", 0.0, 0.8333, 0.3701], ["N", 1.0, 0.3333, 0.3701], ["H", 0.3333, 1.0, 0.3479], ["H", 0.1667, 0.1667, 0.3479], ["H", 0.3333, 0.5, 0.3479], ["H", 0.5, 0.8333, 0.3479], ["H", 0.6667, 0.6667, 0.3479], ["H", 0.6667, 0.1667, 0.3479], ["H", 0.8333, 0.5, 0.3479], ["H", 0.0, 0.8333, 0.3479], ["H", 1.0, 0.3333, 0.3479], ["Ga", 0.9976, 0.5008, 0.0086], ["Ga", 0.1612, 0.8371, 0.0009], ["Ga", 0.0006, 0.007, 0.9963], ["Ga", 0.16, 0.3341, 0.9991], ["Ga", 0.3281, 0.6684, 0.996], ["Ga", 0.3404, 0.1676, 0.0031], ["Ga", 0.4941, 0.5009, 0.0006], ["Ga", 0.6736, 0.8356, 0.9951], ["Ga", 0.4942, 0.9937, 0.9994], ["Ga", 0.6633, 0.3332, 0.0007], ["Ga", 0.8269, 0.6647, 0.0017], ["Ga", 0.8224, 0.1666, 0.9978], ["N", 0.1649, 0.6699, 0.0141], ["N", 0.3311, 0.9957, 0.0152], ["N", 0.1691, 0.1696, 0.0127], ["N", 0.3264, 0.503, 0.0127], ["N", 0.5002, 0.8293, 0.0112], ["N", 0.5026, 0.3397, 0.0157], ["N", 0.662, 0.6679, 0.0138], ["N", 0.8351, 0.0059, 0.0124], ["N", 0.6567, 0.1639, 0.0139], ["N", 0.8296, 0.4984, 0.0153], ["N", 0.9934, 0.8365, 0.0133], ["N", 0.9925, 0.3307, 0.0143], ["Ga", 0.1694, 0.6694, 0.057], ["Ga", 0.334, 0.9995, 0.0569], ["Ga", 0.166, 0.1663, 0.0556], ["Ga", 0.3324, 0.5009, 0.0555], ["Ga", 0.5011, 0.8325, 0.0547], ["Ga", 0.5008, 0.3349, 0.0571], ["Ga", 0.6653, 0.6677, 0.0559], ["Ga", 0.8335, 0.0001, 0.0548], ["Ga", 0.6652, 0.1658, 0.0561], ["Ga", 0.8308, 0.4996, 0.0578], ["Ga", 0.999, 0.835, 0.0559], ["Ga", 0.9987, 0.3302, 0.057], ["N", 0.0, 0.5, 0.0704], ["N", 0.1667, 0.8333, 0.0704], ["N", 0.0, 0.0, 0.0704], ["N", 0.1667, 0.3333, 0.0704], ["N", 0.3333, 0.6667, 0.0704], ["N", 0.3333, 0.1667, 0.0704], ["N", 0.5, 0.5, 0.0704], ["N", 0.6667, 0.8333, 0.0704], ["N", 0.5, 0.0, 0.0704], ["N", 0.6667, 0.3333, 0.0704], ["N", 0.8333, 0.6667, 0.0704], ["N", 0.8333, 0.1667, 0.0704], ["Ga", 0.0, 0.5, 0.1129], ["Ga", 0.1667, 0.8333, 0.1129], ["Ga", 0.0, 0.0, 0.1129], ["Ga", 0.1667, 0.3333, 0.1129], ["Ga", 0.3333, 0.6667, 0.1129], ["Ga", 0.3333, 0.1667, 0.1129], ["Ga", 0.5, 0.5, 0.1129], ["Ga", 0.6667, 0.8333, 0.1129], ["Ga", 0.5, 0.0, 0.1129], ["Ga", 0.6667, 0.3333, 0.1129], ["Ga", 0.8333, 0.6667, 0.1129], ["Ga", 0.8333, 0.1667, 0.1129], ["N", 0.1667, 0.6667, 0.1268], ["N", 0.3333, 1.0, 0.1268], ["N", 0.1667, 0.1667, 0.1268], ["N", 0.3333, 0.5, 0.1268], ["N", 0.5, 0.8333, 0.1268], ["N", 0.5, 0.3333, 0.1268], ["N", 0.6667, 0.6667, 0.1268], ["N", 0.8333, 1.0, 0.1268], ["N", 0.6667, 0.1667, 0.1268], ["N", 0.8333, 0.5, 0.1268], ["N", 0.0, 0.8333, 0.1268], ["N", 1.0, 0.3333, 0.1268], ["Ga", 0.1667, 0.6667, 0.1693], ["Ga", 0.3333, 1.0, 0.1693], ["Ga", 0.1667, 0.1667, 0.1693], ["Ga", 0.3333, 0.5, 0.1693], ["Ga", 0.5, 0.8333, 0.1693], ["Ga", 0.5, 0.3333, 0.1693], ["Ga", 0.6667, 0.6667, 0.1693], ["Ga", 0.8333, 1.0, 0.1693], ["Ga", 0.6667, 0.1667, 0.1693], ["Ga", 0.8333, 0.5, 0.1693], ["Ga", 0.0, 0.8333, 0.1693], ["Ga", 1.0, 0.3333, 0.1693], ["N", 0.0, 0.5, 0.1832], ["N", 0.1667, 0.8333, 0.1832], ["N", 0.0, 0.0, 0.1832], ["N", 0.1667, 0.3333, 0.1832], ["N", 0.3333, 0.6667, 0.1832], ["N", 0.3333, 0.1667, 0.1832], ["N", 0.5, 0.5, 0.1832], ["N", 0.6667, 0.8333, 0.1832], ["N", 0.5, 0.0, 0.1832], ["N", 0.6667, 0.3333, 0.1832], ["N", 0.8333, 0.6667, 0.1832], ["N", 0.8333, 0.1667, 0.1832], ["Ga", 0.0, 0.5, 0.2258], ["Ga", 0.1667, 0.8333, 0.2258], ["Ga", 0.0, 0.0, 0.2258], ["Ga", 0.1667, 0.3333, 0.2258], ["Ga", 0.3333, 0.6667, 0.2258], ["Ga", 0.3333, 0.1667, 0.2258], ["Ga", 0.5, 0.5, 0.2258], ["Ga", 0.6667, 0.8333, 0.2258], ["Ga", 0.5, 0.0, 0.2258], ["Ga", 0.6667, 0.3333, 0.2258], ["Ga", 0.8333, 0.6667, 0.2258], ["Ga", 0.8333, 0.1667, 0.2258], ["N", 0.1667, 0.6667, 0.2397], ["N", 0.3333, 1.0, 0.2397], ["N", 0.1667, 0.1667, 0.2397], ["N", 0.3333, 0.5, 0.2397], ["N", 0.5, 0.8333, 0.2397], ["N", 0.5, 0.3333, 0.2397], ["N", 0.6667, 0.6667, 0.2397], ["N", 0.8333, 1.0, 0.2397], ["N", 0.6667, 0.1667, 0.2397], ["N", 0.8333, 0.5, 0.2397], ["N", 0.0, 0.8333, 0.2397], ["N", 1.0, 0.3333, 0.2397], ["H", 0.3333, 1.0, 0.2619], ["H", 0.1667, 0.1667, 0.2619], ["H", 0.3333, 0.5, 0.2619], ["H", 0.5, 0.8333, 0.2619], ["H", 0.6667, 0.6667, 0.2619], ["H", 0.6667, 0.1667, 0.2619], ["H", 0.8333, 0.5, 0.2619], ["H", 0.0, 0.8333, 0.2619], ["H", 1.0, 0.3333, 0.2619], ["O", 0.6664, 0.3412, 0.9597], ["Pr", 0.186, 0.5618, 0.6829], ["O", 0.5086, 0.3164, 0.9132], ["O", 0.7926, 0.0778, 0.7657], ["O", 0.9596, 0.4916, 0.8346], ["O", 0.5612, 0.9496, 0.8291], ["O", 0.283, 0.6758, 0.9569], ["Pr", 0.1203, 0.6395, 0.7811], ["Hf", 0.4734, 0.3401, 0.812], ["O", 0.5368, 0.0291, 0.6482], ["Pr", 0.1319, 0.7123, 0.8612], ["Pr", 0.1371, 0.2813, 0.7945], ["Hf", 0.9146, 0.243, 0.7382], ["O", 0.8106, 0.6258, 0.9628], ["O", 0.3894, 0.4594, 0.7947], ["O", 0.3005, 0.4435, 0.9116], ["O", 0.8266, 0.1989, 0.8265], ["O", 0.754, 0.2855, 0.7292], ["O", 0.9877, 0.3835, 0.7729], ["O", 0.0075, 0.3395, 0.7007], ["O", 0.3312, 0.0377, 0.9165], ["Hf", 0.8301, 0.6593, 0.7349], ["O", 0.5731, 0.1282, 0.894], ["Pr", 0.4512, 0.7009, 0.8093], ["O", 0.3886, 0.176, 0.9651], ["O", 0.4842, 0.4843, 0.9607], ["O", 0.9663, 0.7824, 0.834], ["Pr", 0.1215, 0.4798, 0.9259], ["Hf", 0.5399, 0.6844, 0.675], ["O", 0.4507, 0.6203, 0.8569], ["Hf", 0.9992, 0.1675, 0.675], ["O", 0.7746, 0.7826, 0.765], ["O", 0.7044, 0.8017, 0.8214], ["O", 0.0242, 0.0272, 0.9555], ["O", 0.9072, 0.6345, 0.7747], ["O", 0.5392, 0.8203, 0.7109], ["O", 0.2379, 0.1963, 0.8852], ["Hf", 0.2997, 0.4296, 0.8702], ["Pr", 0.6926, 0.7377, 0.8729], ["Hf", 0.7165, 0.8911, 0.7355], ["Hf", 0.972, 0.3377, 0.8576], ["O", 0.3789, 0.6806, 0.6514], ["O", 0.8636, 0.1967, 0.6507], ["O", 0.3593, 0.817, 0.8917], ["O", 0.9849, 0.0101, 0.6499], ["O", 0.4323, 0.3646, 0.8533], ["O", 0.6508, 0.4788, 0.7451], ["O", 0.175, 0.1571, 0.6946], ["Pr", 0.374, 0.0079, 0.6764], ["O", 0.4504, 0.0506, 0.7279], ["O", 0.1538, 0.5094, 0.8734], ["Hf", 0.7622, 0.0098, 0.8064], ["O", 0.7226, 0.8507, 0.957], ["O", 0.167, 0.849, 0.6509], ["O", 0.9059, 0.5868, 0.705], ["Hf", 0.2866, 0.8392, 0.933], ["O", 0.2758, 0.1666, 0.8025], ["Hf", 0.3942, 0.8433, 0.7388], ["Pr", 0.2547, 0.2317, 0.936], ["O", 0.4951, 0.4978, 0.652], ["O", 0.6884, 0.8055, 0.6491], ["O", 0.2696, 0.7454, 0.82], ["O", 0.6874, 0.705, 0.711], ["Pr", 0.4622, 0.5242, 0.7439], ["O", 0.0962, 0.7019, 0.9125], ["O", 0.2788, 0.9906, 0.8547], ["Pr", 0.8058, 0.3888, 0.6772], ["O", 0.6688, 0.9209, 0.8899], ["O", 0.372, 0.5042, 0.6985], ["O", 0.5281, 0.2135, 0.8377], ["O", 0.1781, 0.3277, 0.6531], ["O", 0.2686, 0.778, 0.7056], ["Pr", 0.956, 0.8032, 0.9317], ["O", 0.9842, 0.857, 0.7217], ["O", 0.0134, 0.5066, 0.6497], ["O", 0.5667, 0.8585, 0.7682], ["Hf", 0.8184, 0.7129, 0.8038], ["O", 0.8067, 0.5946, 0.6482], ["Pr", 0.7845, 0.3647, 0.7989], ["O", 0.9547, 0.0451, 0.811], ["Hf", 0.5571, 0.265, 0.7345], ["O", 0.1179, 0.289, 0.8458], ["O", 0.2604, 0.8742, 0.7665], ["Hf", 0.5269, 0.1595, 0.9379], ["O", 0.8548, 0.0575, 0.7106], ["Hf", 0.5315, 0.9555, 0.8732], ["Pr", 0.1701, 0.0644, 0.7399], ["O", 0.4711, 0.9761, 0.9582], ["O", 0.7389, 0.6196, 0.9066], ["Hf", 0.6378, 0.4908, 0.939], ["O", 0.3454, 0.1816, 0.6485], ["O", 0.7897, 0.1741, 0.9595], ["O", 0.1316, 0.3295, 0.96], ["O", 0.5467, 0.24, 0.7812], ["Hf", 0.362, 0.3196, 0.6789], ["Pr", 0.8371, 0.0488, 0.9284], ["Pr", 0.3823, 0.009, 0.8081], ["O", 0.3097, 0.6408, 0.7591], ["Hf", 0.4168, 0.1848, 0.8762], ["O", 0.6797, 0.5155, 0.8129], ["Pr", 0.076, 0.0276, 0.852], ["Pr", 0.9554, 0.7985, 0.6717], ["O", 0.1535, 0.8479, 0.9616], ["O", 0.5368, 0.2922, 0.6905], ["O", 0.9322, 0.2767, 0.8979], ["O", 0.3804, 0.2893, 0.7346], ["O", 0.0739, 0.2002, 0.7499], ["O", 0.9248, 0.9191, 0.8905]]}, "definitions": "The barrier for holes is the channel's valence edge less the insulator's, and that for electrons is the insulator's conduction edge less the channel's. By our own rule, the glass's valence edge passes over one filled level for every 20 anions, which in oxides usually puts it 0.2 to 0.7 eV under the highest, and with nitrogen can put it further. Its conduction edge passes over up to as many empty levels that are spread over fewer than ten atoms.", "run_times": ["r²SCAN and HSE06 on the channel's crystal in our DFT code (4 atoms): 11 s on 16 vCPUs (Intel Xeon).", "melt, quench and vibrations of the glass with PET-MAD, 6 runs (99 atoms): 1,685 to 2,152 s each on 4 vCPUs (AMD EPYC).", "r²SCAN relaxation of the glass in our DFT code, 6 runs (99 atoms): 180 to 931 s each on 16 vCPUs (AMD EPYC, Intel Xeon).", "levels of the glass in our DFT code, once with HSE06 and twice with dielectric-dependent PBE0, 6 runs (99 atoms): 366 to 1,686 s each on 16 vCPUs (AMD EPYC, Intel Xeon).", "melt and quench of the insulator on the channel with PET-MAD, 10 runs (276 atoms): 1,252 to 3,711 s each on 16 vCPUs (AMD EPYC).", "r²SCAN relaxation of the stack in our DFT code, 10 runs (366 atoms): 561 to 1,647 s each on 16 vCPUs (AMD EPYC, Intel Xeon)."]}